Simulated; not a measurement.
{"formula": "SrVHTeO6", "space_group": "P2_1/c", "property": "elastic stiffness", "method": {"name": "r²SCAN, from the stresses under strains of about 1% with the atoms relaxed, at 0 K", "program": "dft", "known_error": "In our tests of r²SCAN on semiconductors and insulators without moments, the bulk modulus was typically 6% from the measured one (167 crystals), and the shear modulus 4%, mostly too high (57)."}, "notes": ["The constants are the independent ones, in Voigt's notation, with x along a and y in the plane of a and b.", "The first three moduli are a polycrystal's, as Hill's means of Reuss's and Voigt's bounds, and they give the sound speeds and the Debye temperature. The hydrostatic bulk modulus is a single crystal's, in the limit of zero pressure. The minimum conductivity is Cahill's estimate of what vibrations alone would carry in the same solid fully disordered, at high temperature, and isn't the crystal's.", "An elastically stable crystal can still have unstable vibrations.", "The values leave out spin–orbit coupling.", "The remaining notes are on the crystal's structure and ground state.", "In our tests on thirteen oxides of pentavalent V, the gap in r²SCAN was from 13% narrower than the measured one to 30% wider, and more often wider."], "structure": {"cell": {"a": 7.011, "b": 6.848, "c": 12.049, "beta": 101.08}, "sites": [["Sr", "4e", 0.0958, 0.0201, 0.3377], ["V", "4e", 0.3429, 0.1605, 0.6407], ["H", "4e", 0.0844, 0.5409, 0.4075], ["Te", "4e", 0.3055, 0.6592, 0.5784], ["O", "4e", 0.0855, 0.6377, 0.641], ["O", "4e", 0.1648, 0.661, 0.4224], ["O", "4e", 0.2109, 0.1922, 0.7399], ["O", "4e", 0.22, 0.5178, 0.0516], ["O", "4e", 0.3487, 0.1239, 0.0591], ["O", "4e", 0.4371, 0.5751, 0.8024]], "relaxed_in": "r²SCAN", "starting_structure": "a calculated one from the Materials Cloud three-dimensional crystals database, as copied in the data set Massive Atomic Diversity"}, "values": {"bulk_modulus_GPa": 47.9, "shear_modulus_GPa": 25.8, "young_modulus_GPa": 65.5, "poisson_ratio": 0.27, "elastically_stable": true, "elastic_constants_GPa": {"C11": 89.0, "C12": 28.3, "C13": 27.0, "C22": 128, "C23": 36.4, "C33": 55.6, "C44": 25.8, "C55": 24.6, "C66": 24.1, "C15": -2.0, "C25": 5.6, "C35": -2.3, "C46": -2.4}, "density_g_per_cm3": 4.25, "hydrostatic_bulk_modulus_GPa": 45.0, "bulk_modulus_bounds_GPa": [45.0, 50.7], "shear_modulus_bounds_GPa": [24.5, 27.0], "universal_anisotropy_index": 0.62, "bulk_over_shear_modulus": 1.86, "young_moduli_along_x_y_z_GPa": [74.7, 101, 40.5], "linear_compressibilities_along_x_y_z_per_TPa": [6.43, 2.57, 13.2], "longitudinal_sound_speed_km_per_s": 4.4, "transverse_sound_speed_km_per_s": 2.46, "mean_sound_speed_km_per_s": 2.74, "debye_temperature_K": 337, "minimum_lattice_thermal_conductivity_W_per_m_K": 0.88}, "ground_state": {"method": "r²SCAN", "program": "dft", "energy_above_hull_meV_per_atom": 0, "magnetic_order": "none"}, "run_times": {"this_property": ["r²SCAN relaxation in a fixed cell for the elastic constants, 9 runs (40 atoms, 36 k-points): from 23 s (5 steps) to 73 s (8 steps) on 16 vCPUs (AMD EPYC), summing to 7.3 min."]}}